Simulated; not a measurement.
{"formula": "Cr2AlC", "space_group": "P6_3/mmc", "property": "relaxed structure and ground state", "method": {"name": "RPBE", "program": "dft", "in_general": "The crystal is relaxed with density functional theory in a plane-wave PAW code, using RPBE, a GGA functional, with spin. DFT starts from a learned potential's guess (PET-MAD or PET-OMat) where that lies near the starting structure, and from the starting structure too where the guess goes far. A few collinear magnetic orders are tried wherever a moment survives, and the relaxation keeps the starting symmetry unless such an order lowers it. All this is at 0 K, for perfectly ordered crystals, without zero-point energy, spin–orbit coupling, a Hubbard U or long-range dispersion forces."}, "caution": "Some of these results are doubtful; see the notes after them.", "values": {"volume_Å3_per_atom": 11.42, "density_g_per_cm3": 5.2, "formation_energy_eV_per_atom": -0.158, "band_gap_eV": 0.0, "magnetic_order": "antiferromagnetic", "net_spin_moment_μB_per_formula_unit": 0.0, "largest_atomic_spin_moment_μB": 0.74}, "structure": {"cell": {"a": 2.869, "c": 12.818}, "sites": [["Cr", "4f", "1/3", "2/3", 0.5843], ["Al", "2c", "1/3", "2/3", 0.25], ["C", "2a", 0, 0, 0]], "relaxed_in": "RPBE", "starting_structure": "a calculated one from the Materials Project", "before_relaxation": {"space_group": "P6_3/mmc", "cell": {"a": 2.825, "c": 12.601}, "sites": [["Cr", "4f", "1/3", "2/3", 0.5851], ["Al", "2c", "1/3", "2/3", 0.25], ["C", "2a", 0, 0, 0]]}}, "notes_on_the_results": {"notes": ["Relaxed Cr₂AlC: space group P6_3/mmc, 8 atoms in the primitive cell, 11.42 Å³ per atom, 5.20 g/cm³", "Neighbours: Cr has 3 C at 1.98 Å, 3 Al at 2.69 Å and 9 Cr (3 at 2.72 and 6 at 2.87 Å). Al has 6 Cr at 2.69 Å and 6 Al at 2.87 Å [anticuboctahedron]. C has 6 Cr at 1.98 Å [CCr₆ octahedron].", "Formation energy: −0.158 eV per atom, from antiferromagnetic bcc Cr (space group Im-3m), fcc Al (space group Fm-3m) and graphite (space group P6_3/mmc).", "Magnetism: antiferromagnetic, with no net moment. Spins are opposed in 2/3 of the Cr–Cr pairs at 2.72 Å and in 2/3 at 2.87 Å. The spins form alternating (110) layers, 1.4 Å apart. The moments within atomic spheres, whose radii are about 0.4 of each atom's shortest bond and so grow with it, are Cr ±0.74, C ±0.03 μB.", "This is the lowest state found from 16 collinear starts. On the structure relaxed from parallel spins, rougher runs with fewer k-points give the states these energies in meV per Cr, by the share of Cr–Cr pairs that are opposed: this order (2/3 at 2.71 Å), −16.0; 1/3 at 2.71 Å (0.5 μB on Cr), −6.7; no moments, 0. With each relaxed and with the full k-points, this state lies 17.3 meV per Cr below the state without moments.", "This order shifts atoms by up to 0.01 Å, which is averaged out in the structure above.", "Band gap (RPBE): none, so it is a metal. The density of states at the Fermi level, averaged over about 0.1 eV, is 0.65 per eV per atom."]}, "run_times": {"this_calculation": ["RPBE single point, 19 runs: from 7 s (8 atoms, 432 k-points, light settings) to 36 s (16 atoms, 216 k-points, spin-polarised, light settings) on 4 vCPUs (Intel Xeon), summing to 6.1 min.", "RPBE single point (16 atoms, 600 k-points, spin-polarised): 14 s on 16 vCPUs (AMD EPYC).", "RPBE relaxation, 7 runs (8 atoms): from 17 s (441 k-points, spin-polarised, 6 steps) to 38 s (507 k-points, spin-polarised, 5 steps) on 4 vCPUs, summing to 2.9 min.", "RPBE relaxation (16 atoms, 216 k-points, spin-polarised, 5 steps): 10 s on 16 vCPUs (AMD EPYC).", "RPBE single point, 2 runs (8 atoms, 432 k-points, spin-polarised, light settings): 30 to 39 s each on 4 vCPUs (Intel Xeon).", "RPBE single point, 2 runs (8 atoms, 432 k-points, spin-polarised, light settings): 20 to 47 s each on 16 vCPUs (AMD EPYC).", "RPBE single point with band energies (16 atoms, 600 k-points, bands at 233 k-points, spin-polarised): 23 s on 16 vCPUs (AMD EPYC).", "Together these used 71 vCPU-minutes."]}}